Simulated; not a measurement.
{"formula": "SrPtGeSi2", "space_group": "I4mm", "property": "relaxed structure and formation energy", "method": {"name": "r²SCAN", "program": "dft", "known_error": "On alloys and other crystals with few anions or none in our tests, it missed measured formation enthalpies by 0.05 eV per atom and volumes by 1.5% on average. Its competing phases and elements may have used one too. Put on one zero, their energies agreed within 0.13 meV per atom in nine of ten, but about one magnetic run in fifty ended in another state."}, "notes": ["A learned potential took the relaxation's first steps, and DFT finished it. No distortion of lower symmetry was looked for, except any that an order of spins or orbitals brings, so the crystal may be unstable against one.", "The values with spin–orbit coupling rest on a further run, with no atom moved. All the others leave it out.", "The hull is built from a list of measured and predicted phases of these elements, in the same method. Most of those were relaxed by a learned potential and then loosely by DFT, which in a few left the potential's cell as it was.", "In our tests the cohesive energies of 22 transition metals missed by 0.4 eV per atom on average, and a compound carries its elements' errors in proportion.", "The states at the Fermi level are averaged over about 0.1 eV.", "The formation energy is relative to fcc Sr (ferromagnetic in r²SCAN, unlike the real metal; the moments lower that metal by about 8 meV per Sr atom), fcc Pt, diamond Ge and diamond Si.", "Our list of phases has no other structure of this formula, so none was compared."], "values": {"formation_energy_eV_per_atom": -0.676, "energy_above_hull_meV_per_atom": 16, "cohesive_energy_eV_per_atom": 4.81, "band_gap_eV": 0.0, "states_at_fermi_level_per_eV_per_atom": 0.29, "unenhanced_sommerfeld_coefficient_mJ_per_K2_per_mol_of_atoms": 0.68, "density_g_per_cm3": 7.1, "volume_Å3_per_atom": 19.24, "magnetic_order": "none", "formation_energy_with_spin_orbit_eV_per_atom": -0.671, "band_gap_with_spin_orbit_eV": 0.0, "states_at_fermi_level_with_spin_orbit_per_eV_per_atom": 0.28, "dimensions_of_bonding": 3, "is_polar": true, "nearest_neighbours_Å": {"Pt–Si": 2.42, "Pt–Ge": 2.55, "Sr–Ge": 3.25}, "neighbours": {"Sr": "4 Ge at 3.25 Å, 8 Si (4 at 3.29 and 4 at 3.38 Å) and 5 Pt (4 at 3.45 and 1 at 3.50 Å)", "Pt": "4 Si at 2.42 Å, 1 Ge at 2.55 Å and 5 Sr (4 at 3.45 and 1 at 3.50 Å)", "Ge": "1 Pt at 2.55 Å, 4 Si at 2.63 Å and 4 Sr at 3.25 Å", "Si": "2 Pt at 2.42 Å, 2 Ge at 2.63 Å, 4 Si at 3.09 Å and 4 Sr (2 at 3.29 and 2 at 3.38 Å)"}, "lowest_mixture_of_other_formulas": [{"formula": "SrPtGeSi", "space_group": "Cmcm", "share_of_atoms": 0.8, "formation_energy_eV_per_atom": -0.864, "structure_is_by_analogy": true}, {"formula": "Si", "share_of_atoms": 0.2}], "energy_above_that_mixture_meV_per_atom": 16}, "structure": {"cell": {"a": 4.366, "c": 10.094}, "sites": [["Sr", "2a", 0, 0, 0], ["Pt", "2a", 0, 0, 0.347], ["Ge", "2a", 0, 0, 0.5997], ["Si", "4b", 0, 0.5, 0.2442]], "relaxed_in": "r²SCAN", "before_relaxation": {"source": "a calculated one from the Open Quantum Materials Database", "space_group": "I4mm", "cell": {"a": 4.398, "c": 10.101}, "sites": [["Sr", "2a", 0, 0, 0], ["Pt", "2a", 0, 0, 0.3485], ["Ge", "2a", 0, 0, 0.6012], ["Si", "4b", 0, 0.5, 0.2452]]}}, "notes_on_the_results": {"notes": ["No moments survive from a start with parallel spins."]}, "run_times": {"relaxation_and_ground_state": ["The learned potential PET-MAD, first guess at the structure, which DFT may not use (5 atoms): 12 s on 4 vCPUs (Intel Xeon).", "r²SCAN single point, 4 runs (5 atoms): from 8 s (400 k-points, light settings) to 14 s (972 k-points) on 4 vCPUs (AMD EPYC), summing to 40 s.", "r²SCAN relaxation, 2 runs (5 atoms): 13 s (400 k-points, 4 steps) and 22 s (972 k-points, 5 steps) on 4 vCPUs (AMD EPYC).", "r²SCAN single point with band energies (5 atoms, 512 k-points, bands at 199 k-points): 20 s on 4 vCPUs (AMD EPYC).", "r²SCAN single point with density of states (5 atoms, 243 k-points, 1,944-point k-mesh for the density of states): 17 s on 4 vCPUs (AMD EPYC).", "r²SCAN+SOC single point with density of states (5 atoms, 243 k-points, 1,944-point k-mesh for the density of states): 16 s on 16 vCPUs (AMD EPYC).", "Together these used 13 vCPU-minutes."]}}